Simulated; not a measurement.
{"formula": "Sr3Ce2HfP6", "space_group": "C2/m", "property": "refractive index and optical absorption", "method": {"name": "r²SCAN+rVV10 by independent particles, moved to HSE06's gap, without excitons, local fields, phonons or spin–orbit coupling", "program": "dft", "known_error": "In our tests on 54 crystals with direct gaps over 1.2 eV, it missed the refractive index measured below the gap by 3% on average, while Abbe numbers were about a quarter too high, and absorption near the edge was often only half the measured."}, "notes": ["r²SCAN+rVV10 misplaces the f levels of Ce, so the transitions from or to them are unreliable.", "The onsets share the error of HSE06's gap. In our three tests on gaps that end in an empty f level, HSE06 without spin–orbit coupling lay 0 to 1.1 eV above the measured optical gap.", "The remaining notes are on the crystal's structure and ground state.", "r²SCAN leaves the 4f electron of trivalent Ce at the Fermi level, which can make an insulator a metal. A partly filled 4f shell has several states in r²SCAN, and a calculation can end in one that is up to 0.1 eV per atom above the lowest."], "caution": "Some of these results are doubtful; see the notes after them.", "values": {"refractive_index_at_long_wavelengths": 3.61, "electronic_permittivity": 13.0, "refractive_index_at_589_nm": 3.61, "refractive_index_at_589_nm_by_polarisation": {"at 6° from a": 3.92, "along b": 3.83, "nearly perpendicular to the ab plane": 3.14}, "birefringence_at_long_wavelengths": 0.45, "birefringence_at_589_nm": 0.779, "abbe_number": null, "onset_of_direct_absorption_at_1_per_μm_eV": 1.36, "onset_above_band_gap_eV": 0.59, "onset_of_direct_absorption_at_10_per_μm_eV": 1.45, "direct_absorption_at_589_nm_per_μm": 59, "efficiency_of_an_ideal_solar_cell_0.5_μm_thick_by_direct_absorption_percent": 15.4}, "structure": {"cell": {"a": 7.104, "b": 12.306, "c": 7.289, "beta": 109}, "sites": [["Sr", "2a", 0, 0, 0], ["Sr", "4g", 0, 0.3315, 0], ["Ce", "4h", 0, 0.1663, 0.5], ["Hf", "2d", 0, 0.5, 0.5], ["P", "4i", 0.2531, 0, 0.7149], ["P", "8j", 0.2309, 0.3405, 0.7144]], "relaxed_in": "r²SCAN+rVV10", "starting_structure": "a calculated one from the Alexandria database"}, "ground_state": {"method": "r²SCAN+rVV10", "program": "dft", "energy_above_hull_meV_per_atom": 10, "magnetic_order": "none"}, "notes_on_the_results": {"notes": ["Every transition is moved up by 0.44 eV, which makes the least direct gap 1.23 eV, as in HSE06. The band gap in HSE06 is 0.77 eV, and without phonons nothing is absorbed between the two.", "The transition across r²SCAN+rVV10's least direct gap, at Γ, is forbidden or nearly so: its Kane energy 2|p|²/m is under 0.01 eV. The first transition at that point whose mean Kane energy is 1 eV or more lies 1.45 eV higher.", "The polarisations' onsets lie close together: their spread, from where one reaches 1 per μm to where all do, is 0.06 eV.", "Up to 8 eV, the mean ε₂, smoothed by 0.1 eV, has peaks of 19 at 2.0 eV and 8.6 at 6.4 eV.", "Light of 589 nm lies above the direct gap, so the index there is the real part of a complex one, which we haven't tested and which can change fast with the wavelength. The mean index doesn't rise from 656 nm to 486, where it is 4.36 and 2.96, so it has no Abbe number.", "Sunlight (AM1.5G) offers 56.3 mA/cm² above the band gap of 0.77 eV, of which a film 500 nm thick on a mirror, with no reflection at its front, absorbs 34.9 by direct transitions. With only the radiative loss of a perfect absorber with that gap, a film's efficiency would be 15.4%. With so indirect a gap a real film also absorbs with a phonon's help, as silicon does, and could be far more efficient.", "Spin–orbit coupling, which is left out, narrows the least direct gap by 0.06 eV, and may move the onsets by as much.", "The remaining notes are on the crystal's structure and ground state.", "At its size, the gap in r²SCAN+rVV10 is typically 20 to 40% too narrow, by our tests, and can be under half the real one.", "Its Ce comes out tetravalent, with no moment, which is doubtful in a compound without N, O, F or Cl: in our tests Ce was trivalent in all 30 such compounds that had a gap and a measured structure, though most of their formulas ask for that. So the real crystal, if it exists, may have moments on Ce, and then a narrower gap or none, whatever the method's usual error."]}, "run_times": {"this_property": ["HSE06 single point with band energies (12 atoms, 4×4×4 k-mesh, bands at 2 k-points): 1.8 min on 16 vCPUs (AMD EPYC).", "r²SCAN+rVV10 single point with independent-particle optics (12 atoms, 5×5×5 k-mesh, 155 bands, k·p interpolation between the k-points): 49 s on 16 vCPUs (Intel Xeon).", "r²SCAN+rVV10 single point with independent-particle optics (12 atoms, 5×5×5 k-mesh, 1 k-point for the optics, 63 empty bands): 31 s on 16 vCPUs (Intel Xeon).", "Together these used 50 vCPU-minutes."]}}